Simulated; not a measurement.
{"step": "C2H2* → 2 CH*", "covered_by": "C*, 4 in the cell, or 3.9 a nm²", "face": "Ir(111)", "about": "Part of a network of reactions for the thermal atomic layer deposition of Ir on itself. The slab was cut from the crystal at rev-vdW-DF2's lattice (a = 3.859 Å), and is 11.1 Å thick, with its lowest 67% of atoms held. In rev-vdW-DF2's tests of this slab with Cl, CO and an adatom, a finer k-mesh than the energies' moved an energy of adsorption by up to 0.02 eV (1.0%), a wider cell (where the site was the same) by 0.05 eV (2.3%), and more held layers by 0.06 eV (2.9%), where the percentages are of those energies' mean size.", "method": "Plane-wave PAW DFT in our DFT code. rev-vdW-DF2 made the structures and vibrations, from starts that learned potentials proposed, and r²SCAN+rVV10, optB88-vdW and RPBE are single points on those structures. optB88-vdW is close kin to rev-vdW-DF2, so their agreement shows little. RPBE has no dispersion, so it binds large fragments too weakly, to the slab and to each other. A star marks what is adsorbed. Energies are electronic, with no zero-point energy unless they say so. PET-MAD ran with D3 dispersion. The slab is Ir96, with its lowest 64 atoms held, in a cell of 1.03 nm² by 27.5 Å, with a dipole correction. Its k-mesh is 2×2 shifted for structures and 3×3 shifted for energies, which are extrapolated from a Gaussian smearing of 0.2 eV. Each energy had a search for lower electronic states. rev-vdW-DF2's also tested for a magnet, and the other methods have spin only where it found one. In a bond or a structure the slab's atoms are marked (s) and the layer's (l), and z is from the slab's highest atom under the layer alone. Atoms count as bonded within 1.22 times the sum of their covalent radii plus 0.1 Å, and hollows of different stacking aren't told apart. Wavenumbers are with the slab held still, so by the reduced mass the stretch of a bond to one of its atoms is too low, by up to about half where that atom is much the lighter. The layer is held still too, so the stretch of a heavy atom's bond to one of its light atoms can be several times too low. The layer's copies are spectators, and whatever the equation names is added to them. Every structure has that same count, which stay whole on the slab but are arranged anew, and its energy is taken against the layer alone, as its own search arranged it, which needn't be the lowest way. What is added can squeeze the spectators into the rest of a small cell, which can cost more than on a wide face at this coverage. Only a metal atom that is added, bare or in a complex, may bond to spectators, and not if one of its ligands is their like. Any other bond to one counts as another species, and so as another step. Whether such a layer would form, or last at a process's temperature, isn't tested here. Each reactant and product is at its lowest found, in a cell of its own with the whole layer.", "the_layer_alone_in_rev-vdW-DF2": {"copies_by_their_bonds": {"C to 3 Ir": 4}}, "search": "The learned potential PET-MAD began 18 scans and 40 guesses with the bonds half made, tried tops in 96 further arrangements of the spectators, and refined the lowest. DFT tried 3 of its lowest paths, and a lower one may exist. Moves between sites, of the spectators too, are taken to be faster than the step.", "known_errors": ["Against 15 barriers of small molecules on Ru, Rh, Ir and NiAl, derived from measurements (three are those of functionals that match molecular beams, one of them RPBE), the mean absolute error was 0.41 eV (46% of the mean size) in rev-vdW-DF2, 0.50 (55%) in r²SCAN+rVV10, 0.35 (39%) in optB88-vdW and 0.16 (18%) in RPBE. On average rev-vdW-DF2 put the 7 from the gas 0.56 eV (77%) too low, the 5 splittings on the surface 0.29 eV (31%) too low and the 3 recombinations 0.28 eV (22%) too high. In rev-vdW-DF2, 29 differences between them of over 0.2 eV (0.87 on average) were 58% off, and 86% had the right sign. So rev-vdW-DF2 missed our pass mark (0.2 eV and 25%, with differences under 50% off and 85% right in sign). RPBE met it. Trends between faces are barely tested. No measured case had a halogen, a precursor or a large ligand, or was on Mo or a silicide.", "That check is of clean faces. Among spectators only two values were checked, water's binding among O on Ru and CO's barrier to burning among O on Rh (with 0.44 of a layer, against the measured 0.5), and the mean absolute error was 0.18 eV (20% of the mean size) in rev-vdW-DF2, 0.33 (37%) in r²SCAN+rVV10, 0.18 (21%) in optB88-vdW and 0.27 (30%) in RPBE. These are too few for a pass.", "A lower arrangement may exist. A fragment that is no step's reactant has seldom had such a start.", "Of 161 random states and tops on covered faces, a search twice as long from another seed found one lower by over 0.1 eV for 29 (18%), by 1.12 eV at most, and only a higher one for 25. It found one for 1 of the 2 that had none.", "In 14 random cases with no spin in the narrower cells, VASP's r²SCAN+rVV10 gave the saddles' heights over their two ends within 0.008 eV of this program's on average (1.0% of their mean size), and 0.04 eV at worst."], "outcome": "On the lowest proposed path DFT found no saddle, and its start relaxed straight to the products. The top is no stationary point: DFT relaxed it with its reacting coordinates held where PET-MAD's path was highest, and with springs on any other bond within the adsorbate that was about to part.", "top_above_the_reactants_eV": {"covered": {"rev-vdW-DF2": 0.86, "r²SCAN+rVV10": 0.85, "optB88-vdW": 0.88, "RPBE": 0.84, "range": "0.04 eV, 5% of their mean size (0.03 eV without RPBE)"}, "clean": {"rev-vdW-DF2": 0.63, "r²SCAN+rVV10": 0.61, "optB88-vdW": 0.67, "RPBE": 0.66}}, "top_above_the_free_molecule_eV": {"covered": {"rev-vdW-DF2": -1.68, "r²SCAN+rVV10": -1.97, "optB88-vdW": -1.5, "RPBE": -0.9, "range": "1.07 eV, 71% of their mean size (0.47 eV without RPBE)", "signs": "agree"}, "clean": {"rev-vdW-DF2": -2.43, "r²SCAN+rVV10": -2.77, "optB88-vdW": -2.22, "RPBE": -1.65}}, "top_above_the_products_eV": {"covered": {"rev-vdW-DF2": 1.06, "r²SCAN+rVV10": 1.07, "optB88-vdW": 1.06, "RPBE": 1.07, "range": "0.01 eV, 1% of their mean size (0.01 eV without RPBE)"}, "clean": {"rev-vdW-DF2": 1.26, "r²SCAN+rVV10": 1.31, "optB88-vdW": 1.23, "RPBE": 1.23}}, "reaction_energy_eV": {"covered": {"rev-vdW-DF2": -0.2, "r²SCAN+rVV10": -0.22, "optB88-vdW": -0.18, "RPBE": -0.23, "range": "0.05 eV, 24% of their mean size (0.04 eV without RPBE)", "signs": "agree"}, "clean": {"rev-vdW-DF2": -0.63, "r²SCAN+rVV10": -0.71, "optB88-vdW": -0.56, "RPBE": -0.58}}, "rates": {"about": "By transition-state theory, at kT/h over the highest in free energy of the top and the two sides, with no tunnelling, diffusion or count of equivalent paths. Where two fragments meet, a constant is per site, and is to be multiplied by both coverages. The adsorbate's atoms vibrate harmonically on a rigid slab, with imaginary modes and those under 50 cm⁻¹ raised to that, which understates the entropy of what is loosely bound. They leave out the layer's own vibrations and the entropy of its arrangements.", "°C": [200, 300, 400], "forward": {"rev-vdW-DF2_zero_point_change_to_the_top_eV": -0.07, "rev-vdW-DF2_prefactor_over_the_top_at_300_°C_per_s": "4.9e+12", "log10_rate_constant_per_s": {"rev-vdW-DF2": [4.2, 5.7, 6.8], "r²SCAN+rVV10": [4.3, 5.8, 6.8], "optB88-vdW": [3.9, 5.5, 6.6], "RPBE": [4.4, 5.9, 6.9], "range": [0.5, 0.4, 0.3], "range_without_RPBE": [0.4, 0.3, 0.2]}}, "backward": {"rev-vdW-DF2_zero_point_change_to_the_top_eV": 0.0, "rev-vdW-DF2_prefactor_over_the_top_at_300_°C_per_s": "6.0e+12", "log10_rate_constant_per_s": {"rev-vdW-DF2": [1.5, 3.5, 4.9], "r²SCAN+rVV10": [1.3, 3.3, 4.7], "optB88-vdW": [1.4, 3.4, 4.8], "RPBE": [1.3, 3.4, 4.8], "range": [0.2, 0.2, 0.2], "range_without_RPBE": [0.2, 0.2, 0.2]}}, "from_the_gas": {"about": "Of an ideal gas that is trapped at every collision, and then either leaves or takes this step, on 15 sites a nm². It assumes a free way to where the path begins, which may be a ready hole in the layer, so the real chance may be orders of magnitude lower.", "collisions_per_site_and_s_at_10_Pa": [16000.0, 14000.0, 13000.0], "log10_chance_per_collision_if_the_way_in_is_free": {"rev-vdW-DF2": [0.0, 0.0, 0.0], "r²SCAN+rVV10": [0.0, 0.0, 0.0], "optB88-vdW": [0.0, 0.0, 0.0], "RPBE": [0.0, 0.0, 0.0], "range": [0.0, 0.0, 0.0], "range_without_RPBE": [0.0, 0.0, 0.0]}}}, "in_rev-vdW-DF2": {"apart": {"C2H2*": "C to 2 Ir (×2)", "CH*": "C to 3 Ir"}, "along_the_path": {"top": {"eV_against_the_top_on_the_structures_mesh": 0.0, "parting_C1–C3_Å": 2.37, "bonded": "C to 3 Ir (×2)"}, "after": {"eV_against_the_top_on_the_structures_mesh": -0.1, "parting_C1–C3_Å": 2.3, "bonded": "C to 3 Ir (×2)"}}, "at_the_top": {"bonds_to_the_slab_Å": {"C1–Ir(s)": [1.9, 1.99, 2.47], "C3–Ir(s)": [1.96, 2.04, 2.07]}, "own_bonds_Å": {"C1–H2": 1.1, "C3–H4": 1.1}, "bader_charge_e": -0.46, "bader_charges_e": {"C1": -0.32, "H2": 0.12, "C3": -0.36, "H4": 0.1}, "work_function_eV": {"the_layer_alone": 5.92, "with_it": 5.37}, "wavenumbers_cm-1": "206i 379 492 567 658 691 707 765 845 874 3042 3050", "to_the_nearest_spectators_Å": ["C1–C(l) 3.32", "C3–C(l) 4.01", "C1–C(l) 4.09"], "structure_Å": "C1 0.00 0.00 1.41; H2 0.08 0.00 2.50; C3 0.42 -2.33 1.38; H4 0.40 -2.39 2.47; Ir(s) -0.90 -1.28 0.18; Ir(s) 1.78 -1.29 0.28; Ir(s) 0.43 1.19 -0.01; Ir(s) 0.38 -3.68 -0.04; C(l) 3.29 -0.36 1.14; C(l) 3.28 -5.13 1.09; C(l) -3.67 1.77 1.08"}}, "notes": ["On the clean face, the C–C distance is already 2.19 Å in the minimum before the saddle, which is past what counts as a bond."], "doubts": ["The barrier to getting through the layer from the gas has no estimate here, and may be what limits this step."], "notes_on_the_results": {"doubts": ["Another path has a saddle in rev-vdW-DF2, at +0.36 eV from this top."]}, "run_times": ["a search for a fragment's layers with the learned potential PET-MAD (116 atoms): 1,825 s on 16 vCPUs (AMD EPYC).", "anneals by molecular dynamics, and relaxations with a learned potential, and not DFT (100 atoms): 67 s on one shared H100.", "relaxations with a learned potential, and not DFT (100 atoms): 1 s on one shared H100.", "rev-vdW-DF2 relaxation of a slab in our DFT code, 5 runs (100 atoms): 61 to 154 s each on 16 vCPUs (AMD EPYC, Intel Xeon).", "rev-vdW-DF2 single point on a slab in our DFT code, with a search for lower electronic states, 3 runs (100 to 104 atoms): 84 to 433 s each on 16 vCPUs (AMD EPYC).", "a search for a fragment's poses with the learned potential PET-MAD (100 atoms): 113 s on 16 vCPUs (AMD EPYC).", "a search for a step's saddles with the learned potential PET-MAD, 3 runs (100 to 104 atoms): 449 to 827 s each on 16 vCPUs (AMD EPYC, Intel Xeon).", "a search for a fragment's poses among spectators with the learned potential PET-MAD (104 atoms): 209 s on 16 vCPUs (AMD EPYC).", "rev-vdW-DF2 search for a saddle and its ends in our DFT code, with the learned potential PET-MAD choosing the steps (104 atoms): 2,019 s on 16 vCPUs (AMD EPYC).", "r²SCAN+rVV10 single point on a slab in our DFT code, with a search for lower electronic states, 2 runs (100 to 104 atoms): 222 to 530 s each on 16 vCPUs (AMD EPYC, Intel Xeon).", "optB88-vdW single point on a slab in our DFT code, with a search for lower electronic states, 2 runs (100 to 104 atoms): 59 to 153 s each on 16 vCPUs (AMD EPYC, Intel Xeon).", "RPBE single point on a slab in our DFT code, with a search for lower electronic states, 2 runs (100 to 104 atoms): 48 to 137 s each on 16 vCPUs (AMD EPYC).", "rev-vdW-DF2 force constants of an adsorbate by finite differences in our DFT code (104 atoms): 1,579 s on 16 vCPUs (Intel Xeon)."]}